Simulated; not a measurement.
{"formula": "TiMoCo6", "space_group": "Pmm2", "property": "altermagnetism and spin splitting", "method": {"name": "r²SCAN", "program": "dft", "known_error": "Its classing of a given order agreed with a second analysis for all 137 antiferromagnets in our tests, so it is as sure as the calculated order and structure."}, "notes": ["The remaining notes are on the crystal's structure and ground state.", "r²SCAN puts the magnetic metals Cr, Fe and Co too low in energy beside many of their compounds, so one that has been made can seem unstable, most of all where that element is among its competing phases.", "r²SCAN can give a metal moments that are too large, or that the real one lacks, and can choose the wrong order."], "values": {"is_altermagnet": false, "largest_spin_moment_within_a_sphere_μB": 1.72}, "structure": {"cell": {"a": 4.141, "b": 4.978, "c": 4.611}, "sites": [["Ti", "1a", 0, 0, 0], ["Mo", "1d", 0.5, 0.5, 0.2426], ["Co", "1b", 0, 0.5, 0.9368], ["Co", "1c", 0.5, 0, 0.3056], ["Co", "2g", 0, 0.2599, 0.473], ["Co", "2h", 0.5, 0.2395, 0.7679]], "relaxed_in": "r²SCAN", "starting_structure": "a calculated one, made by putting other elements into a structure from the Materials Project or the Crystallography Open Database and relaxing it with the learned potential PET-OMat"}, "ground_state": {"method": "r²SCAN", "program": "dft", "energy_above_hull_meV_per_atom": 95, "magnetic_order": "antiferromagnetic"}, "notes_on_the_results": {"notes": ["In the calculated order, spins are parallel out to 2.59 Å, and opposed in all of the Co1–Co3 pairs at 2.75 Å and in all of the Co2–Co4 pairs at 2.75 Å. An element's sites are numbered as they come in the structure. The real crystal's pattern can be another.", "It isn't an altermagnet, since a translation takes one spin's atoms to the other's, which makes the two spins' bands the same at every k-point. None of the orders that were searched is one."]}}